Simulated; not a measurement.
{"material": "amorphous Si₆₀B₂₂Al₁₈ oxynitride with 41% N", "nominal_atomic_percent": {"Al": 7.22, "B": 8.82, "N": 24.56, "O": 35.34, "Si": 24.06}, "how_its_cells_were_made": "The learned potential PET-MAD-S 1.6 cooled 6 melts of about 99 atoms (starting temperature 3800 to 4400 K) at 100 to 120 K/ps, with its pressure corrected to DFT's, to 45% of their starting temperature, and then to 300 K in a few ps. VASP, in r²SCAN+rVV10 without spin, then relaxed each glass's atoms and volume at 0 K. Springs kept the hot anions from pairing. So fast a quench leaves more disorder than a real glass has, and the composition may really crystallise or unmix.", "cell": "Number 1 of 6. One cell's values scatter about the glass's.", "atoms_in_the_cell": {"Al": 7, "B": 9, "N": 24, "O": 34, "Si": 23}, "structure": {"method": "A learned potential's quench, last relaxed in r²SCAN+rVV10 by our DFT code.", "cubic_cell_side_angstrom": 10.53, "positions_angstrom": {"Al": [[5.68, 7.26, 0.45], [1.23, 2.19, 5.01], [2.87, 6.18, 0.84], [8.55, 6.9, 9.85], [3.58, 6.01, 4.26], [5.33, 4.61, 2.13], [7.22, 1.86, 2.04]], "B": [[8.17, 0.99, 9.72], [10.3, 8.39, 9.67], [2.0, 8.05, 10.39], [0.48, 6.15, 9.42], [2.05, 6.03, 8.47], [8.11, 8.9, 3.55], [5.86, 10.09, 1.48], [4.47, 1.24, 8.37], [4.35, 3.18, 8.38]], "N": [[6.73, 9.01, 6.94], [7.87, 1.71, 0.35], [10.06, 3.36, 0.98], [3.36, 10.32, 2.7], [9.4, 1.68, 9.1], [7.39, 0.04, 9.02], [3.12, 1.94, 4.7], [1.96, 6.66, 9.79], [3.96, 2.2, 9.3], [6.62, 4.03, 6.99], [0.4, 0.49, 5.03], [7.13, 0.92, 6.27], [1.19, 0.31, 7.72], [0.84, 3.21, 3.46], [0.72, 8.5, 6.08], [0.54, 0.8, 2.25], [7.66, 6.37, 8.31], [5.84, 8.14, 9.37], [3.68, 4.36, 3.19], [0.98, 5.07, 8.5], [2.62, 2.45, 1.45], [4.14, 4.78, 5.57], [2.97, 8.05, 0.9], [1.57, 5.16, 1.66]], "O": [[6.51, 0.25, 2.38], [2.91, 9.61, 5.16], [10.36, 7.3, 8.75], [9.23, 5.5, 2.33], [4.65, 5.8, 0.86], [5.1, 0.04, 4.88], [0.96, 3.11, 6.51], [5.45, 10.51, 0.26], [0.93, 8.88, 10.21], [4.34, 4.5, 8.27], [3.92, 7.46, 3.29], [0.29, 5.69, 6.04], [7.05, 9.02, 4.38], [2.48, 6.66, 7.36], [5.67, 2.73, 4.83], [1.36, 2.44, 9.45], [8.72, 2.12, 2.99], [5.39, 6.63, 6.99], [9.07, 8.58, 10.16], [6.51, 5.68, 2.92], [8.28, 7.76, 2.86], [2.15, 6.98, 4.86], [9.21, 4.16, 7.25], [6.02, 3.09, 1.95], [0.95, 8.91, 3.35], [2.48, 0.39, 0.19], [5.44, 8.68, 1.7], [4.72, 10.48, 8.34], [8.14, 4.12, 9.55], [7.38, 6.64, 0.71], [4.91, 2.21, 7.35], [9.01, 9.89, 3.44], [9.29, 9.92, 7.07], [10.05, 5.9, 10.51]], "Si": [[5.16, 5.05, 6.88], [8.94, 2.89, 10.31], [7.8, 10.31, 7.42], [0.29, 10.13, 6.52], [7.89, 4.7, 8.01], [6.33, 2.43, 6.28], [7.84, 6.33, 2.31], [0.25, 4.43, 7.07], [6.46, 7.53, 7.85], [3.79, 8.68, 2.22], [2.15, 3.75, 2.47], [2.63, 1.97, 10.34], [4.14, 3.34, 4.6], [1.74, 8.62, 4.72], [2.21, 0.75, 1.79], [0.45, 1.41, 8.62], [1.25, 6.93, 6.31], [10.22, 2.38, 2.45], [10.42, 4.99, 1.33], [3.62, 0.32, 4.37], [5.86, 9.85, 9.37], [0.02, 10.31, 3.52], [6.42, 9.96, 5.51]]}}, "density": {"method": "The volume that VASP's r²SCAN+rVV10 gave after the learned potential's quench.", "known_error": "It was 4% from the measured density (root mean square) in 45 oxide glasses and dense films.", "g_per_cm3": 2.58}, "thermal_conductivity": {"method": "Calculated by the harmonic theory of Allen and Feldman, in r²SCAN+rVV10 without spin, by our plane-wave PAW DFT code. That relaxed the cell's atoms again at its volume, to 0.003 eV/Å, and found its force constants by perturbation theory, at 500 eV and Γ. They were interpolated to 4×4×4 wavevectors, with the long-ranged forces of the Born charges. A mode's diffusivity sums its couplings to the others by the heat flux, and we gave that sum's delta function a Gaussian's standard deviation of 1.9 meV, which is four spacings of the lower half of the modes. The modes have Bose–Einstein statistics, and the structure is frozen at every temperature. Anharmonicity, the long free paths of sound waves, any electrons' heat and a film's interfaces are left out.", "known_error": "It usually reads low, and it failed its check on films. For about 55 bulk oxide glasses at room temperature, it gave a median 0.8 of the measured value, and 0.65 to 1.1 for eight in ten. About a quarter of those were measured as diffusivities, which we multiplied by our own heat capacities. For 19 oxide and nitride films the median was 0.8 too, but that range was 0.5 to 1.6, and it predicted the changes between one laboratory's films no better than assuming none. In–Zn and In–Ga–Zn oxides read 0.45 to 0.75, and no oxide of Hf or Zr could be checked. Other temperatures are nearly unchecked, and the cold values can be much lower still, as Si₃N₄'s was at 100 K.", "at_300_k_w_per_m_k": 0.972, "along_x_y_and_z_at_300_k_w_per_m_k": [0.923, 1.15, 0.842], "by_temperature_w_per_m_k": {"100 K": 0.402, "150 K": 0.61, "200 K": 0.766, "250 K": 0.883, "300 K": 0.972, "400 K": 1.09, "500 K": 1.17, "600 K": 1.22}}, "dielectric_response": {"method": "Perturbation theory in r²SCAN+rVV10 by our DFT code, on a shifted 2×2×2 mesh, with the ions' part from the harmonic modes at Γ. One soft mode can dominate that part in a cell.", "known_error": "These weren't themselves checked against measurements. In 356 oxide cells both constants were a median 2% above those of a method in VASP, whose static constant erred by about 25% against measured oxides. That one was 1.6 to 1.8 times too high for five of nine films with much La or Zr, and only 0.4 to 0.6 of the four highest measured constants, those of Nb₂O₅, SrTa₂O₆, LaLuO₃ and a bismuth borate.", "electronic_dielectric_constant": 2.94, "static_dielectric_constant": 5.95, "mean_born_charges_e": {"Al": 2.76, "B": 2.09, "N": -2.12, "O": -1.78, "Si": 3.18}}, "run_times": ["r²SCAN+rVV10 relaxation, perturbation theory with a field and Allen–Feldman sums in our DFT code (97 atoms): 320 s on 16 vCPUs (AMD EPYC)."]}